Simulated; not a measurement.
{"formula": "YCd4O(BO3)3", "space_group": "Cm", "property": "effective masses", "method": {"name": "r²SCAN without spin–orbit coupling or phonons, as the bare bands' conductivity masses, averaged over each edge's carriers at 300 K", "program": "The DFT code and BoltzTraP2 26.3.1", "known_error": "We have no test on bands as narrow as its holes', whose masses depend strongly on the functional, and whose real carriers often hop as small polarons, while in our tests the electrons' masses of 12 semiconductors were 8% off HSE06's."}, "notes": ["A carrier's mass is the harmonic mean over directions.", "The distance to the next band is the least at one k-point, among the states within 0.1 eV of the edge.", "Coordinates of k are in the reciprocal axes of the conventional cell.", "The remaining notes are on the crystal's structure and ground state.", "The gap in r²SCAN is typically 20 to 30% too narrow, by our tests."], "values": {"electron_mass_mₑ": 0.41, "electron_masses_by_direction_mₑ": {"along b": 0.38, "at 14° from the normal to the bc plane": 0.39, "at 14° from c": 0.45}, "electron_density_of_states_mass_mₑ": 0.4, "effective_density_of_conduction_states_at_300_K_per_cm3": 6.4e+18, "conduction_bottom_at": "Γ", "distance_to_the_next_conduction_band_eV": 2.21, "hole_mass_mₑ": 3.0, "hole_masses_by_direction_mₑ": {"along b": 2.1, "at 28° from the normal to the ab plane": 2.4, "at 6° from [10−1]": 12}, "hole_density_of_states_mass_mₑ": 3.8, "effective_density_of_valence_states_at_300_K_per_cm3": 1.8e+20, "valence_top_at": "zone-boundary point k = (0, 1, 0)", "distance_to_the_next_valence_band_eV": 0.17}, "structure": {"cell": {"a": 7.924, "b": 15.726, "c": 3.491, "beta": 99.99}, "sites": [["Y", "2a", 0.0006, 0, -0.0041], ["Cd", "4b", 0.1401, 0.3882, 0.3351], ["Cd", "4b", 0.2615, 0.184, 0.6337], ["B", "2a", 0.3693, 0, 0.7062], ["B", "4b", 0.4513, 0.3039, 0.0868], ["O", "2a", 0.195, 0, 0.5832], ["O", "2a", 0.8236, 0, 0.4231], ["O", "4b", 0.0879, 0.1417, 0.0681], ["O", "4b", 0.2901, 0.324, 0.8919], ["O", "4b", 0.4556, 0.0763, 0.7671], ["O", "4b", 0.476, 0.2323, 0.3129]], "relaxed_in": "r²SCAN", "starting_structure": "a measured one from the Crystallography Open Database"}, "ground_state": {"method": "r²SCAN", "program": "dft", "energy_above_hull_meV_per_atom": 5, "magnetic_order": "none"}, "run_times": {"this_property": ["r²SCAN single point with band energies, 6 runs (18 atoms, 48 k-points): from 14 s (bands at 46 k-points) to 40 s (bands at 320 k-points) on 16 vCPUs (AMD EPYC), summing to 2.3 min.", "BoltzTraP2, band interpolation and Boltzmann transport (18 atoms, 4 bands, 626 irreducible k-points): 25 s on 4 vCPUs (AMD EPYC).", "Together these used 39 vCPU-minutes."]}}